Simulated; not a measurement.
{"formula": "V6AlSn", "space_group": "Pm-3", "property": "Bader charges", "method": {"name": "r²SCAN, with Bader's analysis of the density", "program": "our DFT code", "known_error": "In our tests on over 100 crystals, our DFT code's and VASP's mean charges of an element differed by 0.01 e in the median, and by about 0.3 e at most, in perchlorates, where our DFT code's match a calculation with all the electrons."}, "notes": ["A Bader charge is not an oxidation state: in a salt it's usually smaller, and in an alloy it also counts how the atoms share the space.", "Our own script averages the atoms' charges, and gives any maximum of the density on a bond between two like atoms of a non-metal or metalloid to those atoms.", "Electrons between the atoms, as in an electride, count as an atom's unless the density has a maximum there.", "The values leave out spin–orbit coupling.", "The remaining notes are on the crystal's structure and ground state.", "r²SCAN can give a metal moments that are too large, or that the real one lacks, and can choose the wrong order."], "caution": "The crystal's structure or ground state is in some doubt; see the notes after the results.", "values": {"mean_charges_e": {"V": 0.28, "Al": -0.39, "Sn": -1.31}, "mean_basin_volumes_Å3": {"V": 13.6, "Al": 16.0, "Sn": 22.8}}, "structure": {"cell": {"a": 4.94}, "sites": [["V", "6f", 0.2429, 0, 0.5], ["Al", "1a", 0, 0, 0], ["Sn", "1b", 0.5, 0.5, 0.5]], "relaxed_in": "r²SCAN", "starting_structure": "a calculated one from the Materials Project"}, "ground_state": {"method": "r²SCAN", "program": "our DFT code", "energy_above_hull_meV_per_atom": 59, "magnetic_order": "antiferromagnetic"}, "notes_on_the_results": {"notes": ["The remaining notes are on the crystal's structure and ground state.", "In its magnetic order, a distortion strains the crystal by up to 0.6% and shifts atoms by up to 0.05 Å, which is averaged out in the structure that is given."]}, "run_times": {"this_property": ["Our DFT code, r²SCAN single point with Bader charges (8 atoms, 686 k-points, spin-polarised): 60 s on 16 vCPUs (AMD EPYC)."]}}